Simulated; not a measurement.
{"formula": "CsH3P2O7·H2O", "space_group": "P-1", "property": "infrared spectrum", "method": {"name": "r²SCAN, from the harmonic vibrations at Γ and the Born charges", "program": "dft", "known_error": "In our tests of r²SCAN on 200 measured infrared and Raman lines of 41 crystals, half of the frequencies were within 1.6% and nine in ten within 7%, soft ones worst, but no intensity was compared with a measurement."}, "notes": ["By symmetry, the optical modes are 48Ag, seen in Raman spectra alone; and 45Au, seen in infrared spectra alone.", "Only a few kinds of bond are examined in naming a mode's motion, so it may also stretch others.", "The lines are at their harmonic, transverse frequencies. Stability away from Γ wasn't calculated. Intensities are areas, averaged over directions and for a mole of the formula as it's written. A relative one has the largest as 100, and is null where symmetry forbids the line. Only the main shares of the kinetic energy are given.", "The remaining notes are on the crystal's structure and ground state.", "The gap in r²SCAN is typically 20 to 30% too narrow, by our tests."], "caution": "Some of these results are doubtful; see the notes after them.", "values": {"infrared_active_lines": 45, "strongest_line_cm-1": 2426, "its_intensity_km_per_mol": 5062, "total_intensity_km_per_mol": 21157, "highest_polar_longitudinal_frequency_cm-1": 3738, "lines": [{"frequency_cm-1": 37, "symmetry": "Ag", "relative_intensity": null, "raman_active": true, "kinetic_energy": "Cs 47%, O 37%, P 15%"}, {"frequency_cm-1": 46, "symmetry": "Ag", "relative_intensity": null, "raman_active": true, "kinetic_energy": "Cs 69%, O 20%"}, {"frequency_cm-1": 50, "symmetry": "Ag", "relative_intensity": null, "raman_active": true, "kinetic_energy": "Cs 69%, O 22%"}, {"frequency_cm-1": 50, "symmetry": "Au", "relative_intensity": 0, "raman_active": false, "kinetic_energy": "Cs 52%, O 32%"}, {"frequency_cm-1": 60, "symmetry": "Au", "relative_intensity": 0, "raman_active": false, "kinetic_energy": "Cs 52%, O 35%"}, {"frequency_cm-1": 61, "symmetry": "Ag", "relative_intensity": null, "raman_active": true, "kinetic_energy": "Cs 88%"}, {"frequency_cm-1": 73, "symmetry": "Au", "relative_intensity": 0, "raman_active": false, "kinetic_energy": "Cs 54%, O 31%"}, {"frequency_cm-1": 75, "symmetry": "Ag", "relative_intensity": null, "raman_active": true, "kinetic_energy": "O 75%"}, {"frequency_cm-1": 90, "symmetry": "Ag", "relative_intensity": null, "raman_active": true, "kinetic_energy": "O 79%, P 17%"}, {"frequency_cm-1": 92, "symmetry": "Ag", "relative_intensity": null, "raman_active": true, "kinetic_energy": "O 71%, P 20%"}, {"frequency_cm-1": 92, "symmetry": "Au", "relative_intensity": 0, "raman_active": false, "kinetic_energy": "O 86%", "motion": "turns H₃P₂O₇ groups"}, {"frequency_cm-1": 96, "symmetry": "Au", "relative_intensity": 0, "raman_active": false, "kinetic_energy": "O 90%", "motion": "shifts H₂O groups"}, {"frequency_cm-1": 100, "symmetry": "Ag", "relative_intensity": null, "raman_active": true, "kinetic_energy": "O 89%", "motion": "shifts H₂O groups"}, {"frequency_cm-1": 103, "symmetry": "Au", "relative_intensity": 0, "raman_active": false, "kinetic_energy": "O 92%", "motion": "bends H₃P₂O₇ groups"}, {"frequency_cm-1": 108, "symmetry": "Ag", "relative_intensity": null, "raman_active": true, "kinetic_energy": "O 87%"}, {"frequency_cm-1": 116, "symmetry": "Au", "relative_intensity": 0, "raman_active": false, "kinetic_energy": "O 87%", "motion": "bends H₃P₂O₇ groups"}, {"frequency_cm-1": 127, "symmetry": "Ag", "relative_intensity": null, "raman_active": true, "kinetic_energy": "O 79%, P 17%"}, {"frequency_cm-1": 143, "symmetry": "Ag", "relative_intensity": null, "raman_active": true, "kinetic_energy": "O 80%"}, {"frequency_cm-1": 151, "symmetry": "Au", "relative_intensity": 0, "raman_active": false, "kinetic_energy": "O 88%"}, {"frequency_cm-1": 156, "symmetry": "Ag", "relative_intensity": null, "raman_active": true, "kinetic_energy": "O 88%"}, {"frequency_cm-1": 157, "symmetry": "Au", "relative_intensity": 0, "raman_active": false, "kinetic_energy": "O 83%"}, {"frequency_cm-1": 166, "symmetry": "Ag", "relative_intensity": null, "raman_active": true, "kinetic_energy": "O 78%, P 19%"}, {"frequency_cm-1": 182, "symmetry": "Au", "relative_intensity": 0, "raman_active": false, "kinetic_energy": "O 84%"}, {"frequency_cm-1": 198, "symmetry": "Ag", "relative_intensity": null, "raman_active": true, "kinetic_energy": "O 82%", "motion": "shifts H₂O groups"}, {"frequency_cm-1": 200, "symmetry": "Au", "relative_intensity": 0, "raman_active": false, "kinetic_energy": "O 87%"}, {"frequency_cm-1": 227, "symmetry": "Ag", "relative_intensity": null, "raman_active": true, "kinetic_energy": "O 84%"}, {"frequency_cm-1": 251, "symmetry": "Au", "relative_intensity": 4, "raman_active": false, "kinetic_energy": "O 84%", "motion": "bends H₃P₂O₇ groups"}, {"frequency_cm-1": 273, "symmetry": "Au", "relative_intensity": 0, "raman_active": false, "kinetic_energy": "O 89%", "motion": "bends H₃P₂O₇ groups"}, {"frequency_cm-1": 297, "symmetry": "Ag", "relative_intensity": null, "raman_active": true, "kinetic_energy": "O 88%", "motion": "bends H₃P₂O₇ groups"}, {"frequency_cm-1": 310, "symmetry": "Ag", "relative_intensity": null, "raman_active": true, "kinetic_energy": "O 93%", "motion": "bends H₃P₂O₇ groups"}, {"frequency_cm-1": 313, "symmetry": "Au", "relative_intensity": 3, "raman_active": false, "kinetic_energy": "O 71%, P 21%", "motion": "bends H₃P₂O₇ groups"}, {"frequency_cm-1": 376, "symmetry": "Ag", "relative_intensity": null, "raman_active": true, "kinetic_energy": "O 62%, H 24%", "motion": "bends H₃P₂O₇ groups"}, {"frequency_cm-1": 379, "symmetry": "Au", "relative_intensity": 3, "raman_active": false, "kinetic_energy": "O 87%", "motion": "bends H₃P₂O₇ groups"}, {"frequency_cm-1": 380, "symmetry": "Ag", "relative_intensity": null, "raman_active": true, "kinetic_energy": "H 69%, O 29%", "motion": "turns H₂O groups"}, {"frequency_cm-1": 390, "symmetry": "Au", "relative_intensity": 3, "raman_active": false, "kinetic_energy": "O 82%", "motion": "bends H₃P₂O₇ groups"}, {"frequency_cm-1": 392, "symmetry": "Ag", "relative_intensity": null, "raman_active": true, "kinetic_energy": "O 94%", "motion": "bends H₃P₂O₇ groups"}, {"frequency_cm-1": 396, "symmetry": "Au", "relative_intensity": 3, "raman_active": false, "kinetic_energy": "H 72%, O 22%", "motion": "turns H₂O groups"}, {"frequency_cm-1": 426, "symmetry": "Au", "relative_intensity": 1, "raman_active": false, "kinetic_energy": "O 87%", "motion": "bends H₃P₂O₇ groups"}, {"frequency_cm-1": 438, "symmetry": "Ag", "relative_intensity": null, "raman_active": true, "kinetic_energy": "O 77%, P 20%", "motion": "bends H₃P₂O₇ groups"}, {"frequency_cm-1": 473, "symmetry": "Ag", "relative_intensity": null, "raman_active": true, "kinetic_energy": "O 64%, P 33%", "motion": "bends H₃P₂O₇ groups"}, {"frequency_cm-1": 477, "symmetry": "Au", "relative_intensity": 6, "raman_active": false, "kinetic_energy": "O 60%, P 31%", "motion": "bends H₃P₂O₇ groups"}, {"frequency_cm-1": 488, "symmetry": "Ag", "relative_intensity": null, "raman_active": true, "kinetic_energy": "O 72%, P 19%", "motion": "bends H₃P₂O₇ groups"}, {"frequency_cm-1": 501, "symmetry": "Ag", "relative_intensity": null, "raman_active": true, "kinetic_energy": "O 64%, H 26%", "motion": "bends H₃P₂O₇ groups"}, {"frequency_cm-1": 502, "symmetry": "Au", "relative_intensity": 4, "raman_active": false, "kinetic_energy": "O 60%, H 25%, P 16%", "motion": "bends H₃P₂O₇ groups"}, {"frequency_cm-1": 517, "symmetry": "Ag", "relative_intensity": null, "raman_active": true, "kinetic_energy": "H 72%, O 25%", "motion": "turns H₂O groups"}, {"frequency_cm-1": 517, "symmetry": "Au", "relative_intensity": 2, "raman_active": false, "kinetic_energy": "H 54%, O 37%"}, {"frequency_cm-1": 527, "symmetry": "Au", "relative_intensity": 0, "raman_active": false, "kinetic_energy": "O 71%, P 25%", "motion": "bends H₃P₂O₇ groups"}, {"frequency_cm-1": 532, "symmetry": "Au", "relative_intensity": 2, "raman_active": false, "kinetic_energy": "O 64%, H 21%", "motion": "bends H₃P₂O₇ groups"}, {"frequency_cm-1": 547, "symmetry": "Ag", "relative_intensity": null, "raman_active": true, "kinetic_energy": "O 77%, P 20%", "motion": "bends H₃P₂O₇ groups"}, {"frequency_cm-1": 570, "symmetry": "Ag", "relative_intensity": null, "raman_active": true, "kinetic_energy": "O 66%, P 27%", "motion": "bends H₃P₂O₇ groups"}, {"frequency_cm-1": 585, "symmetry": "Au", "relative_intensity": 4, "raman_active": false, "kinetic_energy": "O 74%, P 19%", "motion": "bends H₃P₂O₇ groups"}, {"frequency_cm-1": 642, "symmetry": "Ag", "relative_intensity": null, "raman_active": true, "kinetic_energy": "H 90%", "motion": "turns H₂O groups"}, {"frequency_cm-1": 650, "symmetry": "Au", "relative_intensity": 4, "raman_active": false, "kinetic_energy": "H 90%", "motion": "turns H₂O groups"}, {"frequency_cm-1": 702, "symmetry": "Au", "relative_intensity": 2, "raman_active": false, "kinetic_energy": "O 53%, P 45%", "motion": "stretches P–O"}, {"frequency_cm-1": 711, "symmetry": "Ag", "relative_intensity": null, "raman_active": true, "kinetic_energy": "O 54%, P 44%", "motion": "stretches P–O"}, {"frequency_cm-1": 858, "symmetry": "Au", "relative_intensity": 0, "raman_active": false, "kinetic_energy": "H 92%", "motion": "bends H₃P₂O₇ groups"}, {"frequency_cm-1": 896, "symmetry": "Ag", "relative_intensity": null, "raman_active": true, "kinetic_energy": "H 70%, O 24%", "motion": "bends H₃P₂O₇ groups"}, {"frequency_cm-1": 905, "symmetry": "Ag", "relative_intensity": null, "raman_active": true, "kinetic_energy": "O 59%, H 27%", "motion": "stretches P–O antisymmetrically"}, {"frequency_cm-1": 919, "symmetry": "Au", "relative_intensity": 27, "raman_active": false, "kinetic_energy": "O 73%, P 21%", "motion": "stretches P–O antisymmetrically"}, {"frequency_cm-1": 939, "symmetry": "Au", "relative_intensity": 3, "raman_active": false, "kinetic_energy": "H 94%", "motion": "bends H₃P₂O₇ groups"}, {"frequency_cm-1": 947, "symmetry": "Ag", "relative_intensity": null, "raman_active": true, "kinetic_energy": "O 71%, H 23%", "motion": "stretches P–O"}, {"frequency_cm-1": 964, "symmetry": "Au", "relative_intensity": 5, "raman_active": false, "kinetic_energy": "O 88%", "motion": "stretches P–O"}, {"frequency_cm-1": 964, "symmetry": "Ag", "relative_intensity": null, "raman_active": true, "kinetic_energy": "H 70%, O 27%", "motion": "bends H₃P₂O₇ groups"}, {"frequency_cm-1": 985, "symmetry": "Au", "relative_intensity": 5, "raman_active": false, "kinetic_energy": "O 54%, P 28%, H 18%", "motion": "stretches P–O"}, {"frequency_cm-1": 996, "symmetry": "Ag", "relative_intensity": null, "raman_active": true, "kinetic_energy": "O 59%, P 29%", "motion": "stretches P–O"}, {"frequency_cm-1": 1012, "symmetry": "Au", "relative_intensity": 6, "raman_active": false, "kinetic_energy": "H 77%, O 19%", "motion": "bends H₃P₂O₇ groups"}, {"frequency_cm-1": 1015, "symmetry": "Ag", "relative_intensity": null, "raman_active": true, "kinetic_energy": "H 86%", "motion": "bends H₃P₂O₇ groups"}, {"frequency_cm-1": 1042, "symmetry": "Au", "relative_intensity": 16, "raman_active": false, "kinetic_energy": "O 63%, P 36%", "motion": "stretches P–O antisymmetrically"}, {"frequency_cm-1": 1049, "symmetry": "Ag", "relative_intensity": null, "raman_active": true, "kinetic_energy": "O 60%, P 38%", "motion": "stretches P–O antisymmetrically"}, {"frequency_cm-1": 1082, "symmetry": "Ag", "relative_intensity": null, "raman_active": true, "kinetic_energy": "O 67%, P 29%", "motion": "stretches P–O"}, {"frequency_cm-1": 1097, "symmetry": "Au", "relative_intensity": 11, "raman_active": false, "kinetic_energy": "O 63%, P 35%", "motion": "stretches P–O"}, {"frequency_cm-1": 1162, "symmetry": "Au", "relative_intensity": 14, "raman_active": false, "kinetic_energy": "O 56%, P 39%", "motion": "stretches P–O antisymmetrically"}, {"frequency_cm-1": 1181, "symmetry": "Ag", "relative_intensity": null, "raman_active": true, "kinetic_energy": "O 52%, P 41%", "motion": "stretches P–O antisymmetrically"}, {"frequency_cm-1": 1198, "symmetry": "Au", "relative_intensity": 15, "raman_active": false, "kinetic_energy": "O 54%, P 36%", "motion": "stretches P–O"}, {"frequency_cm-1": 1200, "symmetry": "Ag", "relative_intensity": null, "raman_active": true, "kinetic_energy": "O 55%, P 40%", "motion": "stretches P–O"}, {"frequency_cm-1": 1292, "symmetry": "Ag", "relative_intensity": null, "raman_active": true, "kinetic_energy": "H 90%", "motion": "bends H₃P₂O₇ groups"}, {"frequency_cm-1": 1295, "symmetry": "Au", "relative_intensity": 8, "raman_active": false, "kinetic_energy": "H 91%", "motion": "bends H₃P₂O₇ groups"}, {"frequency_cm-1": 1301, "symmetry": "Ag", "relative_intensity": null, "raman_active": true, "kinetic_energy": "H 94%", "motion": "bends H₃P₂O₇ groups"}, {"frequency_cm-1": 1302, "symmetry": "Au", "relative_intensity": 1, "raman_active": false, "kinetic_energy": "H 91%", "motion": "bends H₃P₂O₇ groups"}, {"frequency_cm-1": 1328, "symmetry": "Ag", "relative_intensity": null, "raman_active": true, "kinetic_energy": "H 90%", "motion": "bends H₃P₂O₇ groups"}, {"frequency_cm-1": 1334, "symmetry": "Au", "relative_intensity": 2, "raman_active": false, "kinetic_energy": "H 87%", "motion": "bends H₃P₂O₇ groups"}, {"frequency_cm-1": 1674, "symmetry": "Au", "relative_intensity": 4, "raman_active": false, "kinetic_energy": "H 93%", "motion": "bends H₂O groups"}, {"frequency_cm-1": 1675, "symmetry": "Ag", "relative_intensity": null, "raman_active": true, "kinetic_energy": "H 92%", "motion": "bends H₂O groups"}, {"frequency_cm-1": 2306, "symmetry": "Ag", "relative_intensity": null, "raman_active": true, "kinetic_energy": "H 90%", "motion": "stretches O–H"}, {"frequency_cm-1": 2320, "symmetry": "Au", "relative_intensity": 87, "raman_active": false, "kinetic_energy": "H 90%", "motion": "stretches O–H"}, {"frequency_cm-1": 2407, "symmetry": "Ag", "relative_intensity": null, "raman_active": true, "kinetic_energy": "H 91%", "motion": "stretches O–H"}, {"frequency_cm-1": 2426, "symmetry": "Au", "relative_intensity": 100, "raman_active": false, "kinetic_energy": "H 91%", "motion": "stretches O–H"}, {"frequency_cm-1": 2793, "symmetry": "Ag", "relative_intensity": null, "raman_active": true, "kinetic_energy": "H 93%", "motion": "stretches O–H"}, {"frequency_cm-1": 2830, "symmetry": "Au", "relative_intensity": 50, "raman_active": false, "kinetic_energy": "H 93%", "motion": "stretches O–H"}, {"frequency_cm-1": 3613, "symmetry": "Au", "relative_intensity": 12, "raman_active": false, "kinetic_energy": "H 95%", "motion": "stretches O–H"}, {"frequency_cm-1": 3616, "symmetry": "Ag", "relative_intensity": null, "raman_active": true, "kinetic_energy": "H 95%", "motion": "stretches O–H"}, {"frequency_cm-1": 3732, "symmetry": "Au", "relative_intensity": 7, "raman_active": false, "kinetic_energy": "H 94%", "motion": "stretches O–H"}, {"frequency_cm-1": 3733, "symmetry": "Ag", "relative_intensity": null, "raman_active": true, "kinetic_energy": "H 94%", "motion": "stretches O–H"}]}, "structure": {"cell": {"a": 6.827, "b": 7.823, "c": 8.179, "alpha": 74.84, "beta": 69.09, "gamma": 88.64}, "sites": [["Cs", "2i", 0.1366, 0.3173, 0.1563], ["H", "2i", 0.1793, 0.7867, 0.1537], ["H", "2i", 0.2547, 0.0418, 0.5257], ["H", "2i", 0.2692, 0.5681, 0.4688], ["H", "2i", 0.3914, 0.7678, 0.8199], ["H", "2i", 0.4484, 0.6305, 0.7143], ["P", "2i", 0.2123, 0.2485, 0.6685], ["P", "2i", 0.3832, 0.8437, 0.2922], ["O", "2i", 0.024, 0.2974, 0.8067], ["O", "2i", 0.1657, 0.0627, 0.6469], ["O", "2i", 0.2404, 0.7002, 0.4613], ["O", "2i", 0.3086, 0.3813, 0.4857], ["O", "2i", 0.3274, 0.8459, 0.1247], ["O", "2i", 0.3531, 0.6464, 0.8294], ["O", "2i", 0.379, 0.0184, 0.3338], ["O", "2i", 0.3847, 0.2204, 0.7665]], "relaxed_in": "r²SCAN", "starting_structure": "a calculated one from the Materials Project"}, "ground_state": {"method": "r²SCAN", "program": "dft", "energy_above_hull_meV_per_atom": 20, "magnetic_order": "none"}, "notes_on_the_results": {"notes": ["The second strongest line, at 2320 cm⁻¹, is 87% as strong as the strongest, so a small error could make them change places.", "The Born charges, as means over directions and each element's atoms, are 1.33 for Cs, 0.73 for H, 3.36 for P and −1.46 for O. A line's dipole needn't follow from the mean Born charges, since their principal values run from 0.25 to 2.27 for H and from −3.14 to −0.83 for O.", "A proton lies in a short hydrogen bond, which harmonic vibrations describe poorly.", "The remaining notes are on the crystal's structure and ground state.", "The crystal lies 20 meV per atom above another structure of this formula, one from the Materials Project in space group P2_1/c."]}, "run_times": {"this_property": ["r²SCAN DFPT Γ-point phonons, permittivity and Born charges with their ground state (32 atoms, 36 k-points, further k-points of its own for the field's response): 2.1 min on 16 vCPUs (Intel Xeon)."]}}